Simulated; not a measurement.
{"series": "Guests in place of Ti at 1.0 and 4.7 Å in C54-TiSi₂(111)", "what_changes": "the guest", "about": "These values are gathered from the members' own records, and the series may have further members that aren't given here. A pair of members is compared in the methods that have both. The methods disagree on it if two put it in opposite orders, each by more than any stated margin, and it's otherwise too close to tell if one is within that margin. Signs are counted likewise. A percentage is null where the mean size is within the margin. Agreement between methods doesn't show that they're right.", "quantities": [{"quantity": "the formation energy at the inner site, in eV", "methods_and_checks": ["Plane-wave PAW DFT in VASP 6.6.1, with its usual datasets at 450 eV. rev-vdW-DF2 made the structures, from the proposals of the learned potential PET-MAD. RPBE, BEEF-vdW and r²SCAN+rVV10 are single points on those, with all lengths scaled to each one's own lattice. The face is an ideal one, in a small cell with no other defect, and energies are electronic unless they say otherwise. The outer site is that element's outermost, and the inner one the deepest that was calculated on the same sublattice, each with its depth under the face's outermost atoms. B, C, N, O, P, S, the halogens, Ga, As, In and Sb are counted from their hydrides less H2, H from H2, Mn from its free atom, and the rest from their solids. Our check against measurements, mostly quoted ones, had only lone atoms in pure metals, with no halogen and only two on a lattice site. It added the interstitials' zero-point energies. For the deepest H's energy against the enthalpy of solution in the bulk, in 14 cases (H), rev-vdW-DF2 was off by a mean 0.11 eV (24% of their mean size), and by 21% in the changes between them, which met our mark. The first figure is 42% in RPBE, 52% in BEEF-vdW and 23% in r²SCAN+rVV10. For the face's state against the deepest, beside the enthalpy of segregation, in 15 cases (C, S, Si and H), rev-vdW-DF2 was off by a mean 0.29 eV (23% of their mean size), and by 56% in the changes between them, which missed our mark. The first figure is 25% in RPBE, 25% in BEEF-vdW and 30% in r²SCAN+rVV10. Those on a lattice site were off by 0.70 eV (50%) and 0.75 eV (79%), against measurements that we had marked beforehand as weak."], "members": [{"member": "H", "note": "At 1.0 Å the guest lies 2.1 Å off the site, at the side of the vacancy, whose own cost these energies include. At 4.7 Å the guest lies 1.6 Å off the site, at the side of the vacancy, whose own cost these energies include. The state at 1.8 Å isn't the lowest that was found. A structure with the guest over 2.4 Å from the site lies 0.24 eV lower, in rev-vdW-DF2 on the structures' mesh, and such structures weren't sought for themselves.", "rev-vdW-DF2": 3.89, "RPBE": 3.91, "BEEF-vdW": 4.13, "r²SCAN+rVV10": 4.12}, {"member": "B", "note": "At 1.0 Å the guest lies 1.0 Å off the site, beside or over the vacancy, rather than in it. At 4.7 Å the guest lies 1.1 Å off the site, beside or over the vacancy, rather than in it. The state at 1.0 Å has one of the film's atoms 1.5 Å off its site, so its energy includes that rearrangement. The state at 1.8 Å has one of the film's atoms 1.3 Å off its site, so its energy includes that rearrangement. The state at 1.8 Å isn't the lowest that was found. A structure with the guest over 2.4 Å from the site lies 0.56 eV lower, in rev-vdW-DF2 on the structures' mesh, and such structures weren't sought for themselves. The state at 4.7 Å isn't the lowest that was found. A structure with the guest over 2.4 Å from the site lies 0.47 eV lower, in rev-vdW-DF2 on the structures' mesh, and such structures weren't sought for themselves.", "rev-vdW-DF2": 3.68, "RPBE": 3.85, "BEEF-vdW": 3.93, "r²SCAN+rVV10": 4.08}, {"member": "C", "note": "At 1.0 Å the guest lies 2.4 Å off the site, beside or over the vacancy, rather than in it. At 4.7 Å the guest lies 1.8 Å off the site, beside or over the vacancy, rather than in it. The state at 4.7 Å isn't the lowest that was found. A structure with one of the film's atoms moved by over 1.5 Å lies 0.62 eV lower, in rev-vdW-DF2 on the structures' mesh, and such structures weren't sought for themselves.", "rev-vdW-DF2": 6.15, "RPBE": 6.43, "BEEF-vdW": 6.38, "r²SCAN+rVV10": 6.61}, {"member": "N", "note": "At 1.0 Å the guest lies 2.2 Å off the site, beside or over the vacancy, rather than in it. At 4.7 Å the guest lies 1.8 Å off the site, beside or over the vacancy, rather than in it. The state at 1.8 Å isn't the lowest that was found. A structure with the guest over 2.4 Å from the site lies 1.57 eV lower, in rev-vdW-DF2 on the structures' mesh, and such structures weren't sought for themselves.", "rev-vdW-DF2": 4.25, "RPBE": 4.64, "BEEF-vdW": 4.57, "r²SCAN+rVV10": 4.58}, {"member": "O", "note": "At 1.0 Å the guest lies 2.1 Å off the site, beside or over the vacancy, rather than in it. At 4.7 Å the guest lies 1.6 Å off the site, beside or over the vacancy, rather than in it. The state at 1.8 Å isn't the lowest that was found. A structure with the guest over 2.4 Å from the site lies 1.12 eV lower, in rev-vdW-DF2 on the structures' mesh, and such structures weren't sought for themselves.", "rev-vdW-DF2": 3.37, "RPBE": 3.81, "BEEF-vdW": 3.7, "r²SCAN+rVV10": 3.6}, {"member": "F", "note": "At 1.0 Å the guest lies 2.3 Å off the site, beside or over the vacancy, rather than in it. At 4.7 Å the guest lies 1.4 Å off the site, beside or over the vacancy, rather than in it. The state at 1.8 Å isn't the lowest that was found. A structure with the guest over 2.4 Å from the site lies 0.62 eV lower, in rev-vdW-DF2 on the structures' mesh, and such structures weren't sought for themselves.", "rev-vdW-DF2": 4.31, "RPBE": 4.65, "BEEF-vdW": 4.59, "r²SCAN+rVV10": 4.56}, {"member": "Mg", "rev-vdW-DF2": 2.77, "RPBE": 2.74, "BEEF-vdW": 2.85, "r²SCAN+rVV10": 2.96}, {"member": "Al", "rev-vdW-DF2": 2.96, "RPBE": 2.85, "BEEF-vdW": 2.93, "r²SCAN+rVV10": 3.13}, {"member": "Si", "note": "The state at 1.0 Å has a whole plane of the film shifted sideways by 0.3 Å, so its energy may depend on the slab's size.", "rev-vdW-DF2": 4.05, "RPBE": 3.95, "BEEF-vdW": 4.09, "r²SCAN+rVV10": 4.44}, {"member": "P", "note": "At 1.0 Å the guest lies 1.8 Å off the site, beside or over the vacancy, rather than in it. The state at 1.0 Å isn't the lowest that was found. A structure with the guest over 2.4 Å from the site lies 0.04 eV lower, in rev-vdW-DF2 on the structures' mesh, and such structures weren't sought for themselves. The state at 1.8 Å isn't the lowest that was found. A structure with the guest over 2.4 Å from the site lies 0.47 eV lower, in rev-vdW-DF2 on the structures' mesh, and such structures weren't sought for themselves.", "rev-vdW-DF2": 3.59, "RPBE": 4.02, "BEEF-vdW": 3.88, "r²SCAN+rVV10": 4.21}, {"member": "S", "note": "At 1.0 Å the guest lies 2.1 Å off the site, beside or over the vacancy, rather than in it. At 4.7 Å the guest lies 0.9 Å off the site, beside or over the vacancy, rather than in it. The state at 1.0 Å isn't the lowest that was found. A structure with the guest over 2.4 Å from the site lies 0.23 eV lower, in rev-vdW-DF2 on the structures' mesh, and such structures weren't sought for themselves.", "rev-vdW-DF2": 3.63, "RPBE": 4.21, "BEEF-vdW": 4.05, "r²SCAN+rVV10": 4.17}, {"member": "Cl", "note": "At 4.7 Å the guest lies 1.0 Å off the site, beside or over the vacancy, rather than in it.", "rev-vdW-DF2": 5.5, "RPBE": 6.12, "BEEF-vdW": 6.04, "r²SCAN+rVV10": 6.11}, {"member": "Sc"}, {"member": "Ni", "rev-vdW-DF2": 2.04, "RPBE": 1.91, "BEEF-vdW": 1.96, "r²SCAN+rVV10": 2.24}, {"member": "Zn", "rev-vdW-DF2": 3.42, "RPBE": 3.31, "BEEF-vdW": 3.44, "r²SCAN+rVV10": 3.62}, {"member": "Ge", "note": "At 1.0 Å the guest lies 2.0 Å off the site, beside or over the vacancy, rather than in it.", "rev-vdW-DF2": 4.27, "RPBE": 4.2, "BEEF-vdW": 4.39, "r²SCAN+rVV10": 4.73}, {"member": "As", "note": "At 1.0 Å the guest lies 1.9 Å off the site, beside or over the vacancy, rather than in it. The state at 1.8 Å isn't the lowest that was found. A structure with the guest over 2.4 Å from the site lies 0.35 eV lower, in rev-vdW-DF2 on the structures' mesh, and such structures weren't sought for themselves.", "rev-vdW-DF2": 3.41, "RPBE": 3.85, "BEEF-vdW": 3.7, "r²SCAN+rVV10": 4.09}, {"member": "Br", "note": "At 4.7 Å the guest lies 0.9 Å off the site, beside or over the vacancy, rather than in it.", "rev-vdW-DF2": 5.81, "RPBE": 6.47, "BEEF-vdW": 6.39, "r²SCAN+rVV10": 6.48}, {"member": "Nb", "note": "The state at 4.7 Å may be a magnet, as its test with spin gave no usable energy.", "rev-vdW-DF2": 0.09, "RPBE": 0.0, "BEEF-vdW": 0.04, "r²SCAN+rVV10": 0.03}, {"member": "Mo", "RPBE": 0.3, "BEEF-vdW": 0.3}, {"member": "Ru", "RPBE": 0.6}, {"member": "Rh", "RPBE": 0.7}, {"member": "Pd", "rev-vdW-DF2": 1.64, "RPBE": 1.56, "BEEF-vdW": 1.7, "r²SCAN+rVV10": 1.81}, {"member": "Ag", "rev-vdW-DF2": 3.43, "RPBE": 3.41, "BEEF-vdW": 3.62, "r²SCAN+rVV10": 3.74}, {"member": "In", "note": "At 1.0 Å the guest lies 2.3 Å off the site, beside or over the vacancy, rather than in it.", "rev-vdW-DF2": 2.12, "RPBE": 2.49, "BEEF-vdW": 2.38, "r²SCAN+rVV10": 2.36}, {"member": "Sn", "note": "At 1.0 Å the guest lies 2.2 Å off the site, beside or over the vacancy, rather than in it. The state at 1.8 Å isn't the lowest that was found. A structure with the guest over 2.4 Å from the site lies 0.62 eV lower, in rev-vdW-DF2 on the structures' mesh, and such structures weren't sought for themselves.", "rev-vdW-DF2": 4.57, "RPBE": 4.57, "BEEF-vdW": 4.74, "r²SCAN+rVV10": 4.92}, {"member": "Sb", "note": "At 1.0 Å the guest lies 2.1 Å off the site, beside or over the vacancy, rather than in it.", "rev-vdW-DF2": 3.53, "RPBE": 3.94, "BEEF-vdW": 3.82, "r²SCAN+rVV10": 4.07}, {"member": "I", "rev-vdW-DF2": 6.36, "RPBE": 7.02, "BEEF-vdW": 6.93, "r²SCAN+rVV10": 7.18}, {"member": "Hf"}, {"member": "Ta"}, {"member": "W"}, {"member": "Ir", "rev-vdW-DF2": 1.02, "RPBE": 0.9, "BEEF-vdW": 0.92, "r²SCAN+rVV10": 1.02}, {"member": "Pt", "rev-vdW-DF2": 1.43, "RPBE": 1.34, "BEEF-vdW": 1.46, "r²SCAN+rVV10": 1.55}]}, {"quantity": "the energy at the outer site over that at the inner, in eV", "methods_and_checks": ["Plane-wave PAW DFT in VASP 6.6.1, with its usual datasets at 450 eV. rev-vdW-DF2 made the structures, from the proposals of the learned potential PET-MAD. RPBE, BEEF-vdW and r²SCAN+rVV10 are single points on those, with all lengths scaled to each one's own lattice. The face is an ideal one, in a small cell with no other defect, and energies are electronic unless they say otherwise. The outer site is that element's outermost, and the inner one the deepest that was calculated on the same sublattice, each with its depth under the face's outermost atoms. B, C, N, O, P, S, the halogens, Ga, As, In and Sb are counted from their hydrides less H2, H from H2, Mn from its free atom, and the rest from their solids. Our check against measurements, mostly quoted ones, had only lone atoms in pure metals, with no halogen and only two on a lattice site. It added the interstitials' zero-point energies. For the deepest H's energy against the enthalpy of solution in the bulk, in 14 cases (H), rev-vdW-DF2 was off by a mean 0.11 eV (24% of their mean size), and by 21% in the changes between them, which met our mark. The first figure is 42% in RPBE, 52% in BEEF-vdW and 23% in r²SCAN+rVV10. For the face's state against the deepest, beside the enthalpy of segregation, in 15 cases (C, S, Si and H), rev-vdW-DF2 was off by a mean 0.29 eV (23% of their mean size), and by 56% in the changes between them, which missed our mark. The first figure is 25% in RPBE, 25% in BEEF-vdW and 30% in r²SCAN+rVV10. Those on a lattice site were off by 0.70 eV (50%) and 0.75 eV (79%), against measurements that we had marked beforehand as weak."], "members": [{"member": "H", "note": "At 1.0 Å the guest lies 2.1 Å off the site, at the side of the vacancy, whose own cost these energies include. At 4.7 Å the guest lies 1.6 Å off the site, at the side of the vacancy, whose own cost these energies include. The state at 1.8 Å isn't the lowest that was found. A structure with the guest over 2.4 Å from the site lies 0.24 eV lower, in rev-vdW-DF2 on the structures' mesh, and such structures weren't sought for themselves.", "rev-vdW-DF2": -1.49, "RPBE": -1.48, "BEEF-vdW": -1.68, "r²SCAN+rVV10": -1.6}, {"member": "B", "note": "At 1.0 Å the guest lies 1.0 Å off the site, beside or over the vacancy, rather than in it. At 4.7 Å the guest lies 1.1 Å off the site, beside or over the vacancy, rather than in it. The state at 1.0 Å has one of the film's atoms 1.5 Å off its site, so its energy includes that rearrangement. The state at 1.8 Å has one of the film's atoms 1.3 Å off its site, so its energy includes that rearrangement. The state at 1.8 Å isn't the lowest that was found. A structure with the guest over 2.4 Å from the site lies 0.56 eV lower, in rev-vdW-DF2 on the structures' mesh, and such structures weren't sought for themselves. The state at 4.7 Å isn't the lowest that was found. A structure with the guest over 2.4 Å from the site lies 0.47 eV lower, in rev-vdW-DF2 on the structures' mesh, and such structures weren't sought for themselves.", "rev-vdW-DF2": -1.76, "RPBE": -1.77, "BEEF-vdW": -1.83, "r²SCAN+rVV10": -1.84}, {"member": "C", "note": "At 1.0 Å the guest lies 2.4 Å off the site, beside or over the vacancy, rather than in it. At 4.7 Å the guest lies 1.8 Å off the site, beside or over the vacancy, rather than in it. The state at 4.7 Å isn't the lowest that was found. A structure with one of the film's atoms moved by over 1.5 Å lies 0.62 eV lower, in rev-vdW-DF2 on the structures' mesh, and such structures weren't sought for themselves.", "rev-vdW-DF2": -1.94, "RPBE": -1.94, "BEEF-vdW": -2.09, "r²SCAN+rVV10": -2.04}, {"member": "N", "note": "At 1.0 Å the guest lies 2.2 Å off the site, beside or over the vacancy, rather than in it. At 4.7 Å the guest lies 1.8 Å off the site, beside or over the vacancy, rather than in it. The state at 1.8 Å isn't the lowest that was found. A structure with the guest over 2.4 Å from the site lies 1.57 eV lower, in rev-vdW-DF2 on the structures' mesh, and such structures weren't sought for themselves.", "rev-vdW-DF2": -2.11, "RPBE": -2.11, "BEEF-vdW": -2.28, "r²SCAN+rVV10": -2.15}, {"member": "O", "note": "At 1.0 Å the guest lies 2.1 Å off the site, beside or over the vacancy, rather than in it. At 4.7 Å the guest lies 1.6 Å off the site, beside or over the vacancy, rather than in it. The state at 1.8 Å isn't the lowest that was found. A structure with the guest over 2.4 Å from the site lies 1.12 eV lower, in rev-vdW-DF2 on the structures' mesh, and such structures weren't sought for themselves.", "rev-vdW-DF2": -2.21, "RPBE": -2.24, "BEEF-vdW": -2.4, "r²SCAN+rVV10": -2.27}, {"member": "F", "note": "At 1.0 Å the guest lies 2.3 Å off the site, beside or over the vacancy, rather than in it. At 4.7 Å the guest lies 1.4 Å off the site, beside or over the vacancy, rather than in it. The state at 1.8 Å isn't the lowest that was found. A structure with the guest over 2.4 Å from the site lies 0.62 eV lower, in rev-vdW-DF2 on the structures' mesh, and such structures weren't sought for themselves.", "rev-vdW-DF2": -2.99, "RPBE": -3.17, "BEEF-vdW": -3.27, "r²SCAN+rVV10": -3.16}, {"member": "Mg", "rev-vdW-DF2": -1.11, "RPBE": -1.03, "BEEF-vdW": -1.09, "r²SCAN+rVV10": -1.13}, {"member": "Al", "rev-vdW-DF2": -1.12, "RPBE": -1.05, "BEEF-vdW": -1.08, "r²SCAN+rVV10": -1.13}, {"member": "Si", "note": "The state at 1.0 Å has a whole plane of the film shifted sideways by 0.3 Å, so its energy may depend on the slab's size.", "rev-vdW-DF2": -1.43, "RPBE": -1.4, "BEEF-vdW": -1.43, "r²SCAN+rVV10": -1.55}, {"member": "P", "note": "At 1.0 Å the guest lies 1.8 Å off the site, beside or over the vacancy, rather than in it. The state at 1.0 Å isn't the lowest that was found. A structure with the guest over 2.4 Å from the site lies 0.04 eV lower, in rev-vdW-DF2 on the structures' mesh, and such structures weren't sought for themselves. The state at 1.8 Å isn't the lowest that was found. A structure with the guest over 2.4 Å from the site lies 0.47 eV lower, in rev-vdW-DF2 on the structures' mesh, and such structures weren't sought for themselves.", "rev-vdW-DF2": -1.79, "RPBE": -1.92, "BEEF-vdW": -1.98, "r²SCAN+rVV10": -2.16}, {"member": "S", "note": "At 1.0 Å the guest lies 2.1 Å off the site, beside or over the vacancy, rather than in it. At 4.7 Å the guest lies 0.9 Å off the site, beside or over the vacancy, rather than in it. The state at 1.0 Å isn't the lowest that was found. A structure with the guest over 2.4 Å from the site lies 0.23 eV lower, in rev-vdW-DF2 on the structures' mesh, and such structures weren't sought for themselves.", "rev-vdW-DF2": -2.31, "RPBE": -2.54, "BEEF-vdW": -2.64, "r²SCAN+rVV10": -2.69}, {"member": "Sc", "rev-vdW-DF2": -0.57, "BEEF-vdW": -0.6, "r²SCAN+rVV10": -0.65}, {"member": "Ni", "rev-vdW-DF2": -1.19, "RPBE": -1.16, "BEEF-vdW": -1.18, "r²SCAN+rVV10": -1.28}, {"member": "Zn", "rev-vdW-DF2": -1.28, "RPBE": -1.22, "BEEF-vdW": -1.28, "r²SCAN+rVV10": -1.3}, {"member": "Ge", "note": "At 1.0 Å the guest lies 2.0 Å off the site, beside or over the vacancy, rather than in it.", "rev-vdW-DF2": -2.05, "RPBE": -2.06, "BEEF-vdW": -2.21, "r²SCAN+rVV10": -2.24}, {"member": "As", "note": "At 1.0 Å the guest lies 1.9 Å off the site, beside or over the vacancy, rather than in it. The state at 1.8 Å isn't the lowest that was found. A structure with the guest over 2.4 Å from the site lies 0.35 eV lower, in rev-vdW-DF2 on the structures' mesh, and such structures weren't sought for themselves.", "rev-vdW-DF2": -2.21, "RPBE": -2.32, "BEEF-vdW": -2.41, "r²SCAN+rVV10": -2.62}, {"member": "Nb", "note": "The state at 4.7 Å may be a magnet, as its test with spin gave no usable energy.", "rev-vdW-DF2": 0.16, "RPBE": 0.15, "BEEF-vdW": 0.17, "r²SCAN+rVV10": 0.16}, {"member": "Mo", "rev-vdW-DF2": -0.02, "RPBE": -0.03, "BEEF-vdW": 0.0, "r²SCAN+rVV10": -0.02}, {"member": "Ru", "rev-vdW-DF2": -0.77, "BEEF-vdW": -0.75, "r²SCAN+rVV10": -0.83}, {"member": "Rh", "rev-vdW-DF2": -0.99, "RPBE": -0.99, "BEEF-vdW": -0.97, "r²SCAN+rVV10": -1.06}, {"member": "Pd", "rev-vdW-DF2": -1.06, "RPBE": -1.06, "BEEF-vdW": -1.07, "r²SCAN+rVV10": -1.14}, {"member": "Ag", "rev-vdW-DF2": -1.17, "RPBE": -1.18, "BEEF-vdW": -1.21, "r²SCAN+rVV10": -1.22}, {"member": "In", "note": "At 1.0 Å the guest lies 2.3 Å off the site, beside or over the vacancy, rather than in it.", "rev-vdW-DF2": -2.12, "RPBE": -2.2, "BEEF-vdW": -2.34, "r²SCAN+rVV10": -2.09}, {"member": "Sn", "note": "At 1.0 Å the guest lies 2.2 Å off the site, beside or over the vacancy, rather than in it. The state at 1.8 Å isn't the lowest that was found. A structure with the guest over 2.4 Å from the site lies 0.62 eV lower, in rev-vdW-DF2 on the structures' mesh, and such structures weren't sought for themselves.", "rev-vdW-DF2": -2.62, "RPBE": -2.64, "BEEF-vdW": -2.79, "r²SCAN+rVV10": -2.73}, {"member": "Sb", "note": "At 1.0 Å the guest lies 2.1 Å off the site, beside or over the vacancy, rather than in it.", "rev-vdW-DF2": -2.94, "RPBE": -2.99, "BEEF-vdW": -3.12, "r²SCAN+rVV10": -3.29}, {"member": "Hf", "rev-vdW-DF2": -0.09, "RPBE": -0.11, "BEEF-vdW": -0.1, "r²SCAN+rVV10": -0.11}, {"member": "Ta", "rev-vdW-DF2": 0.18, "RPBE": 0.17, "BEEF-vdW": 0.2, "r²SCAN+rVV10": 0.19}, {"member": "W", "rev-vdW-DF2": 0.01, "RPBE": 0.0, "BEEF-vdW": 0.04, "r²SCAN+rVV10": 0.02}, {"member": "Ir", "rev-vdW-DF2": -1.06, "RPBE": -1.09, "BEEF-vdW": -1.05, "r²SCAN+rVV10": -1.16}, {"member": "Pt", "rev-vdW-DF2": -1.17, "RPBE": -1.2, "BEEF-vdW": -1.18, "r²SCAN+rVV10": -1.28}]}]}